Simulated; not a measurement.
{"fragment": "Ti(N(CH3)2)2(C2H4)Cl", "formula": "TiC6H16N2Cl", "face": "Al₃Ti(110)", "about": "Part of a network of reactions for the thermal atomic layer deposition of Al3Ti on itself. The slab was cut from the crystal at rev-vdW-DF2's lattice (a = 3.833, c = 8.610 Å), and is 8.1 Å thick, with its lowest 57% of atoms held and Al outermost. In rev-vdW-DF2 it had the lowest surface energy of 23 endings of 9 low-index faces that aren't polar, each in its smallest cell, at chemical potentials midway between those of the film's equilibria with its two neighbouring solids. In rev-vdW-DF2's tests of this slab with Cl, CO and an adatom, a finer k-mesh than the energies' moved an energy of adsorption by up to 0.03 eV (1.9%), a wider cell (where the site was the same) by 0.007 eV (0.5%), and more held layers by 0.07 eV (4.5%), where the percentages are of those energies' mean size.", "method": "Plane-wave PAW DFT. rev-vdW-DF2 made the structures and vibrations, from starts that learned potentials proposed, and r²SCAN+rVV10, optB88-vdW and RPBE are single points on those structures. optB88-vdW is close kin to rev-vdW-DF2, so their agreement shows little, and RPBE has no dispersion, so it binds large fragments too weakly. A star marks what is adsorbed. Each fragment is alone in its cell on a clean face, where a film that grows is crowded and rough. Energies are electronic, with no zero-point energy unless they say so. The slab is Al88Ti24, with its lowest 64 atoms held, in a cell of 1.87 nm² by 25 Å, with a dipole correction. Its k-mesh is 2×2 shifted for structures and 2×2 shifted for energies, which are extrapolated from a Gaussian smearing of 0.2 eV. Each energy had a search for lower electronic states. rev-vdW-DF2's also tested for a magnet, and the other methods have spin only where it found one. Free molecules and solids were relaxed in rev-vdW-DF2 too, in cells and meshes of their own, and each method has one cutoff for them and the slab. Atoms count as bonded within 1.22 times the sum of their covalent radii plus 0.1 Å, and hollows of different stacking aren't told apart. Wavenumbers are with the slab held still, so by the reduced mass the stretch of a bond to one of its atoms is too low, by up to about half where that atom is much the lighter.", "search": "The learned potential PET-MAD relaxed 112 starts, which were made by docking it at random sites. It then tried 96 changes to the lowest. Another learned potential relaxed 144 more starts. DFT relaxed 1 of the proposed structures.", "known_errors": ["Against 9 binding energies of H, O and small molecules on Ru, Rh and Ir, derived from measurements, the mean absolute error was 0.33 eV (29% of the mean size) in rev-vdW-DF2, 0.49 (43%) in r²SCAN+rVV10, 0.33 (29%) in optB88-vdW and 0.29 (25%) in RPBE. In rev-vdW-DF2, all of them were too strong. RPBE's error is mostly that of NH₃ and two alkanes, which it binds too weakly or not at all. In rev-vdW-DF2, 7 differences between them of over 0.2 eV (0.61 on average) were 25% off, and 100% had the right sign. So rev-vdW-DF2 missed our pass mark (0.2 eV and 25%, with differences under 50% off and 85% right in sign). Trends between faces are barely tested. No measured case had a halogen, a precursor or a large ligand, or was on Mo or a compound.", "In all 26 whole reactions that were checked against tabulated enthalpies (of metal halides, carbonyls and RuO₄), all four methods put the way from the gaseous precursor to the film too far uphill, by a mean 1.6 to 1.9 eV a molecule (47% to 57% of the mean size). Their spread doesn't show this error, and how it's shared among the steps is unknown.", "A random 75 early fragments were searched again, about three times as hard and from another seed. In rev-vdW-DF2 that found a state over 0.1 eV lower (3% of a mean formation energy) in 6 of them, by at most 0.8 eV. The larger ones among them had had about 50 to 65 starts on PET-MAD, where later ones have 112."], "first_starts_that_became_something_else_on_PET-MAD": {"Ti(N(CH3)2)2(C2H4)* + Cl*": 14, "Ti(N(CH3)2)2Cl* + C2H4*": 5, "Ti(N(CH3)2)(C2H4)Cl* + N(CH3)2*": 3}, "formation_energy_eV": {"reaction": "Ti(solid) + 6 CH4(g) + 2 NH3(g) + HCl(g) → Ti(N(CH3)2)2(C2H4)Cl* + 7.5 H2(g)", "rev-vdW-DF2": 1.44, "r²SCAN+rVV10": 1.79, "optB88-vdW": 1.1, "RPBE": 4.78, "range": "3.68 eV, 162% of their mean size (0.69 eV without RPBE)", "signs": "agree"}, "in_rev-vdW-DF2": {"bonded": "Ti to 4 Al and 1 Ti; C to 1 Al; N to 1 Al (×2); Cl to 1 Al", "bonds_to_the_slab_Å": {"Ti1–Al(s)": [2.74, 2.92, 3.03, 3.18], "Ti1–Ti(s)": [3.02], "C2–Al(s)": [2.32], "N12–Al(s)": [1.96], "N21–Al(s)": [1.95], "Cl26–Al(s)": [2.43]}, "own_bonds_Å": {"Ti1–C2": 2.33, "Ti1–C5": 2.11, "C2–C5": 1.47, "Ti1–N12": 2.31, "C8–N12": 1.47, "N12–C13": 1.48, "Ti1–N21": 2.29, "C17–N21": 1.48, "N21–C22": 1.48, "Ti1–Cl26": 2.46}, "bader_charge_e": -1.66, "bader_charges_e": {"Ti1": 1.49, "C2": -0.58, "C5": -0.28, "C8": 0.29, "N12": -1.34, "C13": 0.3, "C17": 0.29, "N21": -1.34, "C22": 0.3, "Cl26": -0.76}, "work_function_eV": {"clean": 4.31, "with_it": 4.05}, "d_band_centre_of_the_bonded_atoms_when_clean_eV": 1.23, "largest_move_of_a_slab_atom_Å": 0.25, "structure_Å": "Ti1 0.00 0.00 1.73; C2 -2.19 -0.24 2.50; H3 -2.87 0.62 2.42; H4 -2.79 -1.16 2.59; C5 -1.12 -0.07 3.51; H6 -1.12 0.85 4.09; H7 -0.87 -0.94 4.12; C8 -1.35 2.83 2.46; H9 -1.57 2.61 3.52; H10 -2.16 2.44 1.85; H11 -1.36 3.94 2.38; N12 -0.04 2.29 2.06; C13 0.95 2.93 2.95; H14 0.87 2.54 3.98; H15 1.98 2.75 2.60; H16 0.78 4.02 2.97; C17 1.37 -2.73 2.72; H18 2.27 -2.34 2.23; H19 1.42 -3.84 2.71; H20 1.39 -2.41 3.78; N21 0.14 -2.27 2.06; C22 -0.96 -3.06 2.64; H23 -1.91 -2.89 2.12; H24 -1.10 -2.84 3.72; H25 -0.73 -4.14 2.55; Cl26 2.35 0.21 2.42; Ti(s) 0.20 0.08 -1.29; Al(s) 2.59 0.85 0.09; Al(s) -2.19 -0.64 0.22; Al(s) 0.39 2.56 0.16; Al(s) 0.02 -2.43 0.12"}, "run_times": ["a search for a fragment's poses with the learned potential PET-MAD (138 atoms): 1,025 s on 16 vCPUs (AMD EPYC).", "relaxations with a learned potential, and not DFT (138 atoms): 34 s on one shared H100.", "rev-vdW-DF2 relaxation of a slab, 2 runs (112 to 138 atoms): 39 to 267 s each on 16 vCPUs (AMD EPYC).", "rev-vdW-DF2 single point on a slab, with a search for lower electronic states, 3 runs (112 to 138 atoms): 31 to 629 s each on 16 vCPUs (AMD EPYC, Intel Xeon).", "r²SCAN+rVV10 single point on a slab, with a search for lower electronic states, 2 runs (112 to 138 atoms): 173 to 267 s each on 16 vCPUs (AMD EPYC, Intel Xeon).", "optB88-vdW single point on a slab, with a search for lower electronic states, 2 runs (112 to 138 atoms): 34 to 75 s each on 16 vCPUs (AMD EPYC, Intel Xeon).", "RPBE single point on a slab, with a search for lower electronic states, 2 runs (112 to 138 atoms): 22 to 49 s each on 16 vCPUs (AMD EPYC, Intel Xeon).", "rev-vdW-DF2 force constants of an adsorbate by finite differences in the DFT code, 5 runs (138 atoms): 619 to 1,052 s each on 16 vCPUs (AMD EPYC, Intel Xeon)."]}